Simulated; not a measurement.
{"formula": "CaLaRu6B4", "space_group": "Pmmm", "property": "electric field gradients and quadrupole couplings", "method": {"name": "r²SCAN", "program": "dft", "known_error": "In our tests on 74 crystals, none a known magnet or with a U, 83 quadrupole couplings lay typically 10% from the measured ones, but small ones can be far off, and in four salts with nearly degenerate d orbitals Fe's Mössbauer splittings were mostly 1.6 to 3 times too large."}, "notes": ["The gradients are for atoms at rest. Vzz is the tensor's principal value of largest size. A coupling is the size of eQVzz/h, for the isotope's tabulated quadrupole moment Q (Stone, IAEA, INDC(NDS)-0833, 2021). A site's number counts its element's sites in the structure's order.", "The gradients are those of the magnetic state, whose order, uneven filling of the orbitals or slight distortion can give a site a gradient or an asymmetry that the structure's symmetry forbids. Where it makes a site's atoms differ, the largest is given. An NQR line leaves out the hyperfine field of that order, which would split it."], "caution": "Some of these results are doubtful; see the notes after them.", "values": {"sites": {"Ca": {"Vzz_1e21_V_per_m2": 4.67, "asymmetry": 0.08, "isotope": "43Ca", "quadrupole_coupling_size_MHz": 4.61, "highest_NQR_line_MHz": 0.987}, "La": {"Vzz_1e21_V_per_m2": 38.2, "asymmetry": 0.03, "isotope": "139La", "quadrupole_coupling_size_MHz": 190, "highest_NQR_line_MHz": 40.7}, "Ru1": {"Vzz_1e21_V_per_m2": 9.18, "asymmetry": 0.45, "isotope": "101Ru", "quadrupole_coupling_size_MHz": 102, "highest_NQR_line_MHz": 29.5}, "Ru2": {"Vzz_1e21_V_per_m2": 7.25, "asymmetry": 0.85, "isotope": "101Ru", "quadrupole_coupling_size_MHz": 80.7, "highest_NQR_line_MHz": 21.9}, "Ru3": {"Vzz_1e21_V_per_m2": 7.61, "asymmetry": 0.75, "isotope": "101Ru", "quadrupole_coupling_size_MHz": 84.7, "highest_NQR_line_MHz": 23.3}, "B1": {"Vzz_1e21_V_per_m2": 0.12, "asymmetry": 0.87, "Vzz_axis": "along b", "isotope": "11B", "quadrupole_coupling_size_MHz": 0.122, "highest_NQR_line_MHz": 0.068}, "B2": {"Vzz_1e21_V_per_m2": 0.15, "asymmetry": 0.99, "isotope": "11B", "quadrupole_coupling_size_MHz": 0.151, "highest_NQR_line_MHz": 0.087}}}, "structure": {"cell": {"a": 2.986, "b": 5.574, "c": 9.612}, "sites": [["Ca", "1a", 0, 0, 0], ["La", "1g", 0, 0.5, 0.5], ["Ru", "1d", 0.5, 0, 0.5], ["Ru", "1f", 0.5, 0.5, 0], ["Ru", "4v", 0.5, 0.244, 0.2447], ["B", "2q", 0, 0, 0.3334], ["B", "2r", 0, 0.5, 0.168]], "relaxed_in": "r²SCAN", "starting_structure": "a calculated one, made by putting other elements into a structure from the Materials Project or the Crystallography Open Database and relaxing it with the learned potential PET-OMat"}, "ground_state": {"method": "r²SCAN", "program": "dft", "energy_above_hull_meV_per_atom": 55, "magnetic_order": "antiferromagnetic", "kind_of_order_is_decided_in_this_method": false}, "notes_on_the_results": {"notes": ["By Löwdin's projections, B1's p orbital along the axis of Vzz holds 0.82 electrons, and the two across it 0.84 each on average; B2's p orbital along the axis of Vzz holds 0.82 electrons, and the two across it 0.85 each on average. These counts move charge from anions to cations, so they compare only between sites with like neighbours, and to about 0.03 electron. In our tests an imbalance of under 0.2 electron followed the gradient poorly.", "At Ca, La, Ru1, Ru2 and Ru3, a coarser mesh of k-points may change the gradient by up to a quarter, or by 0.04 × 10²¹ V/m² where it is small.", "Where the asymmetry is near 1, Vzz's sign and axis say little.", "The remaining notes are on the crystal's structure and ground state.", "The magnetic order is undecided, since the lowest states are too close to rank with confidence. DFT often gives a metal weak moments that the real one lacks, so this one's may not be real.", "The ground state leaves out spin–orbit coupling, which is strong on Ru, and can change or remove the moments, and with them the order and any gap."]}, "run_times": {"this_property": ["r²SCAN single point with electric field gradients, 2 runs (24 atoms, spin-polarised): 69 s (280 k-points) and 84 s (660 k-points) on 16 vCPUs (AMD EPYC).", "r²SCAN single point (24 atoms, 288 k-points, spin-polarised): 77 s on 16 vCPUs (AMD EPYC).", "Together these used 61 vCPU-minutes."]}}